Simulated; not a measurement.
{"formula": "Ti2Au8Al", "space_group": "Immm", "property": "optical response and colour of a metal", "method": {"name": "r²SCAN", "program": "dft", "known_error": "In our tests on 21 metals, its reflectance near 633 nm missed the measured one by 4 percentage points in the median, but by 19 to 28 in copper, TiN and AuAl₂, and in an earlier test by 38 in VN."}, "notes": ["The spectrum is that of independent particles, without local fields or spin–orbit coupling. The free electrons' damping isn't calculated, but taken as 0.1 eV. The transitions between bands are smeared by 0.1 eV, and their lifetimes, which would smooth peaks and dips, are left out.", "A reflectance is a flat surface's at normal incidence, and the colour is that of its mirror reflection in daylight. They and ε are means over polarisations. The film is free-standing and has that mean ε, and the sunlight is AM1.5G. The sphere is far smaller than the wavelength, and a value for a range is a mean over photon energy. The dip is the lowest clear local minimum from 390 to 750 nm, and its place is only rough.", "r²SCAN puts the filled d bands of Au too high, so any transitions from them begin too low, in a true metal by some tenths of an eV.", "The lowest plasmon is taken as the first energy at which ε₁ rises through zero with an ε₂ under 2, or under 5 if that zero is sharp. The strongest peak of energy loss can lie far higher. Over 8 eV ε₁ often grazes zero, so the plasmon can be many eV wide, and another zero could have counted. Its energy hasn't been tested against measurement."], "structure": {"cell": {"a": 4.588, "b": 6.565, "c": 12.574}, "sites": [["Ti", "4i", 0, 0, 0.199], ["Au", "4g", 0, 0.2118, 0], ["Au", "4j", 0.5, 0, 0.3313], ["Au", "8l", 0, 0.2841, 0.3627], ["Al", "2c", 0.5, 0.5, 0]], "relaxed_in": "r²SCAN", "starting_structure": "a calculated one from the Alexandria database"}, "values": {"unscreened_plasma_energy_of_free_electrons_eV": 3.56, "least_unscreened_plasma_energy_over_polarisations_eV": 2.23, "polarisation_of_plasmon_and_onset": "along a", "lowest_plasmon_eV": 11.19, "interband_onset_eV": null, "reflectance_percent": {"450 nm": 52, "550 nm": 51, "633 nm": 52, "650 nm": 53}, "permittivity_at_633_nm": {"ε1": 1.8, "ε2": 20}, "dip_in_reflectance": {"wavelength_nm": 570, "reflectance_percent": 50}, "interband_ε2": {"0.5 eV": 60, "0.75 eV": 48, "1 eV": 39, "1.25 eV": 35, "1.5 eV": 24, "2 eV": 19, "3 eV": 21, "5 eV": 7.7}, "colour_CIELAB": {"L*": 77, "a*": 1, "b*": -2, "C*": 2}, "sunlight_absorbed_by_an_opaque_piece_percent": 42, "daylight_through_a_10_nm_film_percent": 23, "width_of_hyperbolic_range_eV": 0.0, "absorption_of_a_small_sphere_in_water_um2_per_um3": {"400 to 700 nm": 12, "700 to 1350 nm": 5.0}, "mean_interband_ε2_from_800_to_2500_nm": 40}, "ground_state": {"method": "r²SCAN", "program": "dft", "energy_above_hull_meV_per_atom": 75, "magnetic_order": "none"}, "notes_on_the_results": {"notes": ["The free electrons' plasma energy is 3.56 eV (4.4 along a, 3.7 along b and 2.2 along c). The plasmon is given for light polarised along a, where the crystal conducts best. That polarisation's ε₁ first rises through zero at 1.34 eV, but with an ε₂ of 19 that is too damped to count as a plasmon. The lowest zero that is sharp, or has little loss, is the plasmon at 11.19 eV.", "For light polarised along a, the ε₂ of the transitions between bands is already over 1 at 0.3 eV, the lowest energy that is looked at, so no onset is given. A clear window, in which it stays under 1 just above the plasmon, is looked for only where the plasmon lies under 5 eV.", "At 633 nm, by axis, ε is 6.0 + 18i along a, −1.1 + 18i along b and 0.60 + 23i along c. Depending on the polarisation, it reflects 48% along a, 53% along b and 56% along c, a contrast of 8 points.", "The absorption of a small sphere of it in water has no strong, clear peak between 0.5 and 5 eV, but rises to 69 μm² per μm³ by 5 eV. The sphere's plasmon needs ε₁ near −3.5 and a small ε₂.", "From 0.3 eV, the lowest energy that is looked at, to 1.29 eV, ε₁ is negative for one polarisation and positive for another, and that is the widest of several such stretches. But to count as hyperbolic it has to be larger in size than ε₂ in both, and no such range is 0.05 eV wide. Within that stretch it comes nearest at 0.68 eV, where ε is −22 + 42i along a, −9.3 + 63i along b and 17 + 59i along c."]}, "run_times": {"this_property": ["r²SCAN single point with independent-particle optics (11 atoms, 320 k-points, 160-point k-mesh for the optics, 159 bands, k·p interpolation between the k-points): 2.2 min on 4 vCPUs (Intel Xeon)."]}}